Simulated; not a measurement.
{"formula": "CaMgAgAu", "space_group": "F-43m", "property": "optical response and colour of a metal", "method": {"name": "r²SCAN", "program": "dft", "known_error": "In our tests on 21 metals, its reflectance near 633 nm missed the measured one by 4 percentage points in the median, but by 19 to 28 in copper, TiN and AuAl₂, and in an earlier test by 38 in VN."}, "notes": ["The spectrum is that of independent particles, without local fields or spin–orbit coupling. The free electrons' damping isn't calculated, but taken as 0.1 eV. The transitions between bands are smeared by 0.1 eV, and their lifetimes, which would smooth peaks and dips, are left out.", "A reflectance is a flat surface's at normal incidence, and the colour is that of its mirror reflection in daylight. They and ε are means over polarisations. The film is free-standing and has that mean ε, and the sunlight is AM1.5G. The sphere is far smaller than the wavelength, and a value for a range is a mean over photon energy.", "r²SCAN puts the filled d bands of Ag and Au too high, so any transitions from them begin too low, in a true metal by some tenths of an eV.", "The lowest plasmon is taken as the first energy at which ε₁ rises through zero with an ε₂ under 2, or under 5 if that zero is sharp. The strongest peak of energy loss can lie far higher."], "values": {"unscreened_plasma_energy_of_free_electrons_eV": 6.63, "lowest_plasmon_eV": 7.41, "interband_onset_eV": null, "reflectance_percent": {"450 nm": 79, "550 nm": 84, "633 nm": 87, "650 nm": 87}, "permittivity_at_633_nm": {"ε1": -17, "ε2": 5.5}, "interband_ε2": {"0.5 eV": 62, "0.75 eV": 63, "1 eV": 36, "1.25 eV": 22, "1.5 eV": 11, "2 eV": 4.7, "3 eV": 1.7, "5 eV": 4.0}, "plasmonic_quality_−ε1/ε2_at_633_nm": 3.1, "colour_CIELAB": {"L*": 94, "a*": 0, "b*": 4, "C*": 4}, "sunlight_absorbed_by_an_opaque_piece_percent": 16, "daylight_through_a_10_nm_film_percent": 47, "absorption_of_a_small_sphere_in_water_um2_per_um3": {"400 to 700 nm": 37, "700 to 1350 nm": 1.8}, "mean_interband_ε2_from_800_to_2500_nm": 37}, "structure": {"cell": {"a": 6.957}, "sites": [["Ca", "4a", 0, 0, 0], ["Mg", "4b", 0.5, 0.5, 0.5], ["Ag", "4c", 0.25, 0.25, 0.25], ["Au", "4d", 0.75, 0.75, 0.75]], "relaxed_in": "r²SCAN", "starting_structure": "a calculated one from the Alexandria database"}, "ground_state": {"method": "r²SCAN", "program": "dft", "energy_above_hull_meV_per_atom": 68, "magnetic_order": "none"}, "notes_on_the_results": {"notes": ["The mean ε₁ first rises through zero at 3.75 eV, but with an ε₂ of 2.0 that is too damped to count as a plasmon. With such a loss a zero counts only if its width is under a fifth of its energy, and this one's width is 0.90 eV. The lowest zero that is sharp, or has little loss, is the plasmon at 7.41 eV.", "Up to 8 eV, the mean ε₂ of the transitions between bands has a local peak of 4.6 at 4.3 eV. It is already over 1 at 0.3 eV, the lowest energy that is looked at, so no onset is given. A clear window, in which it stays under 1 just above the plasmon, is looked for only where the plasmon lies under 5 eV.", "Between 0.5 and 5 eV, a small sphere of it in water absorbs with its most prominent peak at 3.19 eV, where its cross-section for each volume is 199 μm² per μm³ and ε is −3.4 + 1.7i. The sphere's plasmon needs ε₁ near −3.5 and a small ε₂."]}, "run_times": {"this_property": ["r²SCAN single point with independent-particle optics (4 atoms, 9×9×9 k-mesh, 61 bands, k·p interpolation between the k-points): 31 s on 4 vCPUs (AMD EPYC)."]}}